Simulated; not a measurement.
{"formula": "Sr3Ga3N5", "space_group": "P-1", "property": "band gap under pressure", "method": {"name": "r²SCAN, from cells of slightly less and more volume with the shape and atoms relaxed, at 0 K", "program": "dft", "known_error": "In our tests of r²SCAN on nine mostly stiff crystals without moments, the gap's dE/d ln V was on average 1.0 eV from the measured one and its dE/dP 7 meV per GPa, though a soft crystal's error per GPa can be many times that."}, "notes": ["The remaining notes are on the crystal's structure and ground state.", "The gap in r²SCAN is typically 20 to 30% too narrow, by our tests."], "values": {"gap_slope_with_pressure_meV_per_GPa": 48.2, "gap_slope_with_log_volume_eV": -4.9, "least_direct_gap_slope_with_log_volume_eV": -4.9, "hydrostatic_bulk_modulus_GPa": 102}, "structure": {"cell": {"a": 5.932, "b": 7.212, "c": 8.684, "alpha": 108.36, "beta": 103.6, "gamma": 95.27}, "sites": [["Sr", "2i", 0.1564, 0.1548, 0.2025], ["Sr", "2i", 0.1682, 0.3623, 0.8733], ["Sr", "2i", 0.3184, 0.911, 0.6087], ["Ga", "2i", 0.2088, 0.455, 0.5686], ["Ga", "2i", 0.3776, 0.6212, 0.2845], ["Ga", "2i", 0.4088, 0.8159, 0.973], ["N", "2i", 0.1139, 0.5525, 0.3816], ["N", "2i", 0.2459, 0.723, 0.11], ["N", "2i", 0.2658, 0.0267, 0.9061], ["N", "2i", 0.3389, 0.2131, 0.5272], ["N", "2i", 0.4553, 0.6095, 0.7771]], "relaxed_in": "r²SCAN", "starting_structure": "a measured one from the Crystallography Open Database"}, "ground_state": {"method": "r²SCAN", "program": "dft", "energy_above_hull_meV_per_atom": 0, "band_gap_eV": 1.89, "magnetic_order": "none"}, "notes_on_the_results": {"notes": ["With 2% less and more volume (steps of 0.02 in ln V), and the shape and atoms relaxed, the pressure changes by +2.12 and −1.95 GPa, which is a bulk modulus of 102 GPa. Each 1% of volume changes a by 0.32%, b by 0.28% and c by 0.34%, and the angles too.", "The r²SCAN gap changes by +98 meV when squeezed and by −98 meV when stretched, so dE/d ln V is −4.90 eV and dE/dP is 48.2 meV per GPa.", "The gap stays direct, so the least direct gap has nearly the same slope."]}, "run_times": {"this_property": ["r²SCAN relaxation in a fixed cell, 9 runs (22 atoms, 140 k-points): from 31 s to 52 s (both of those: 5 steps) on 16 vCPUs (AMD EPYC), summing to 6.2 min.", "r²SCAN single point with band energies, 3 runs (22 atoms, 36 k-points, bands at 76 k-points): 14 to 24 s each on 16 vCPUs, summing to 55 s.", "Together these used 1.9 vCPU-hours."]}}